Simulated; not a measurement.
{"formula": "Sr2NiPd4Sn3", "space_group": "P-4m2", "property": "band gap", "method": {"name": "HSE06, without phonons or spin–orbit coupling", "program": "dft", "known_error": "In our tests HSE06 closed several narrow gaps, of up to 0.3 eV, and an optical one of 0.75 eV. A zero can also be false where the real crystal has a lower symmetry."}, "notes": ["The remaining notes are on the crystal's structure and ground state.", "r²SCAN can give a metal moments that are too large, or that the real one lacks, and can choose the wrong order."], "caution": "The crystal's structure or ground state is in some doubt; see the notes after the results.", "structure": {"cell": {"a": 4.519, "c": 10.788}, "sites": [["Sr", "2g", 0, 0.5, 0.2423], ["Ni", "1a", 0, 0, 0], ["Pd", "1c", 0.5, 0.5, 0.5], ["Pd", "1d", 0, 0, 0.5], ["Pd", "2g", 0, 0.5, 0.8753], ["Sn", "1b", 0.5, 0.5, 0], ["Sn", "2g", 0, 0.5, 0.6292]], "relaxed_in": "r²SCAN", "starting_structure": "a calculated one from the Alexandria database"}, "values": {"band_gap_eV": 0.0}, "ground_state": {"method": "r²SCAN", "program": "dft", "energy_above_hull_meV_per_atom": 90, "band_gap_eV": 0.0, "band_gap_with_spin_orbit_eV": 0.0, "magnetic_order": "antiferromagnetic", "kind_of_order_is_decided_in_this_method": false}, "notes_on_the_results": {"notes": ["The remaining notes are on the crystal's structure and ground state.", "The magnetic order is undecided, since the lowest states are too close to rank with confidence.", "In its magnetic order, a distortion strains the crystal by up to 0.4% and shifts atoms by up to 0.04 Å, which is averaged out in the structure that is given."]}, "run_times": {"this_property": ["HSE06 single point with band energies (20 atoms, 54 k-points, bands at 9 k-points, spin-polarised): 6.2 min on 32 vCPUs (Intel Xeon).", "HSE06 single point (20 atoms, 54 k-points, spin-polarised): 85 s on 32 vCPUs (AMD EPYC).", "Together these used 4.1 vCPU-hours."]}}